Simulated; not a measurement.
{"formula": "RaLaFeO4", "space_group": "I4mm", "property": "magnetocrystalline anisotropy and orbital moments", "method": {"name": "r²SCAN with spin–orbit coupling, in the projected form, by second variation", "program": "dft", "known_error": "On insulators with first-row d³ or high-spin d⁵ ions in our tests, it missed the measured anisotropy by up to 0.35 meV per magnetic atom. On eight of those in the DFT code, second variation missed by up to 0.13 meV, which was half of that crystal's measured value, and gave the wrong sign for one with a tiny anisotropy. r²SCAN has no unique form for spins that can tilt. On 60 random magnets with small cells, in the DFT code but with older PAW data and coarser k-meshes, the spin–orbit part in its multicollinear form, which we trust less, differed from the projected form's by a median of 21%, and had the other sign for 6. In the projected form, second variation came within 10% of self-consistent runs for 56 of the 58 of those that had both."}, "notes": ["In the calculated order, spins are opposed in all of the Fe–Fe pairs at 3.93 Å and in none at 5.56 Å. The real crystal's pattern can be another.", "With so heavy an element, second variation can be a third off a self-consistent result.", "The anisotropy is for 0 K, and includes the dipolar energy. We haven't tested the orbital moments against measurements.", "An element's sites are numbered as they come in the structure.", "The remaining notes are on the crystal's structure and ground state.", "Nearly all the compounds of Ra from which the hull is built are copies of like elements' compounds, so a missing competing phase is likelier than usual.", "In our tests on oxides, the gap in r²SCAN with a U missed measured ones by 0.5 eV on average, and was about as often too wide as too narrow.", "r²SCAN+U can choose the wrong magnetic order, or give one to a crystal that really has none."], "structure": {"cell": {"a": 3.935, "c": 14.015}, "sites": [["Ra", "2a", 0, 0, 0], ["La", "2a", 0, 0, 0.2852], ["Fe", "2a", 0, 0, 0.6674], ["O", "2a", 0, 0, 0.4442], ["O", "2a", 0, 0, 0.8047], ["O", "4b", 0, 0.5, 0.1583]], "relaxed_in": "r²SCAN+U (U = 2.5 eV on Fe)", "starting_structure": "a guess, made by putting other elements into another crystal's structure, with its cell estimated from like compounds, by learned potentials and a fit to DFT's volumes"}, "values": {"anisotropy_constant_MJ_per_m3": 0.027, "anisotropy_energy_meV_per_magnetic_atom": 0.018, "easy_axis": "[1 −1 0]", "hard_axis": "c", "direction_is_clear_of_the_known_error": false, "orbital_moments_μB": {"spins along [1 −1 0]": {"Fe": 0.02}, "spins along [110]": {"Fe": 0.02}}}, "ground_state": {"method": "r²SCAN+U", "program": "dft", "energy_above_hull_meV_per_atom": 46, "magnetic_order": "antiferromagnetic"}, "notes_on_the_results": {"notes": ["Spin–orbit coupling is added to the collinear state by second variation. In r²SCAN the spin moments within atomic spheres are Fe ±3.65, O2 ±0.20 μB. This calculation leaves out the U, so its moments and gap differ from the ground state's. Without spin–orbit coupling, and on a rough k-mesh, the gap is about 1.7 eV.", "The easiest direction comes out as [1 −1 0]. Spins along [110] cost 0.0180 meV per magnetic atom more, and along c, the hardest, 0.0840. The barrier between the first two is K = 0.0266 MJ/m³, to within about 0.0001 from the k-points and their smearing. K is less than semilocal functionals usually miss by in an insulator, so which direction is easier isn't settled. The order has less symmetry than the crystal, and this is for the domain whose spins are reversed by the shortest step along [1 −1 1] and kept by that along [111].", "In meV per magnetic atom, the energy along [110] less that along [1 −1 0] is made of +0.0194 from spin–orbit coupling in second variation and −0.0014 from the dipolar fields between the atoms (without a sample's shape). Half the change in each element's spin–orbit energy is Ra +0.0180, La +0.0001, Fe +0.0005, O −0.0004. That splits what two elements cause together equally between them, and would add up to the first part if second order were exact.", "Orbital moments are means over a site's atoms, projected on orthogonalised (Löwdin) atomic orbitals, in second variation, and positive where parallel to the atom's spin.", "The dipolar part is summed over the spin density of the run without spin–orbit coupling. It leaves out each atom's field on itself, taking an atom to be all the points that lie nearest to it.", "In its projected form, r²SCAN sees the spin density only along the direction that is being tested, so a tilt of the spins away from that direction has no exchange field.", "The finest k-mesh has 384 points, with a smearing of 0.05 eV. The directions are compared by their free energies at that smearing. The PAW data and the cutoff, of 594 eV, are the defaults of the DFT code."]}, "run_times": {"this_property": ["r²SCAN single point (14 atoms, 48 k-points, spin-polarised): 21 s on 4 vCPUs (Intel Xeon).", "NumPy and SciPy, dipolar sum over the spin density: 8 s on 4 vCPUs (Intel Xeon).", "r²SCAN single point with force-theorem magnetic anisotropy, continued from the converged state, 2 runs (14 atoms, 48 k-points, spin-polarised): 57 s and 3.8 min (384-point k-mesh for the non-self-consistent bands) on 4 vCPUs (Intel Xeon).", "Together these used 21 vCPU-minutes."]}}